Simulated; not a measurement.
{"formula": "Sr3Rh2Zn", "space_group": "R-3c", "property": "optical response and colour of a metal", "method": {"name": "r²SCAN", "program": "dft", "known_error": "In our tests on 21 metals, its reflectance near 633 nm missed the measured one by 4 percentage points in the median, but by 19 to 28 in copper, TiN and AuAl₂, and in an earlier test by 38 in VN."}, "notes": ["The spectrum is that of independent particles, without local fields or spin–orbit coupling. The free electrons' damping isn't calculated, but taken as 0.1 eV. The transitions between bands are smeared by 0.1 eV, and their lifetimes, which would smooth peaks and dips, are left out.", "A reflectance is a flat surface's at normal incidence, and the colour is that of its mirror reflection in daylight. They and ε are means over polarisations. The film is free-standing and has that mean ε, and the sunlight is AM1.5G. The sphere is far smaller than the wavelength, and a value for a range is a mean over photon energy. The dip is the lowest clear local minimum from 390 to 750 nm, and its place is only rough.", "The lowest plasmon is taken as the first energy at which ε₁ rises through zero with an ε₂ under 2, or under 5 if that zero is sharp. The strongest peak of energy loss can lie far higher."], "structure": {"cell": {"a": 8.779, "c": 14.918}, "sites": [["Sr", "18e", 0.3198, 0, 0.25], ["Rh", "12c", 0, 0, 0.1628], ["Zn", "6b", 0, 0, 0]], "relaxed_in": "r²SCAN", "starting_structure": "a calculated one from the Alexandria database"}, "values": {"unscreened_plasma_energy_of_free_electrons_eV": 2.77, "least_unscreened_plasma_energy_over_polarisations_eV": 1.99, "polarisation_of_plasmon_and_onset": "along c", "lowest_plasmon_eV": 7.59, "interband_onset_eV": null, "reflectance_percent": {"450 nm": 42, "550 nm": 46, "633 nm": 47, "650 nm": 48}, "permittivity_at_633_nm": {"ε1": -0.51, "ε2": 11}, "dip_in_reflectance": {"wavelength_nm": 420, "reflectance_percent": 41}, "interband_ε2": {"0.5 eV": 38, "0.75 eV": 13, "1 eV": 14, "1.25 eV": 13, "1.5 eV": 13, "2 eV": 11, "3 eV": 7.6, "5 eV": 4.0}, "plasmonic_quality_−ε1/ε2_at_633_nm": 0.05, "colour_CIELAB": {"L*": 73, "a*": 0, "b*": 4, "C*": 4}, "sunlight_absorbed_by_an_opaque_piece_percent": 51, "daylight_through_a_10_nm_film_percent": 42, "width_of_hyperbolic_range_eV": 0.0, "absorption_of_a_small_sphere_in_water_um2_per_um3": {"400 to 700 nm": 22, "700 to 1350 nm": 7.0}, "mean_interband_ε2_from_800_to_2500_nm": 15}, "ground_state": {"method": "r²SCAN", "program": "dft", "energy_above_hull_meV_per_atom": 42, "magnetic_order": "none"}, "notes_on_the_results": {"notes": ["The free electrons' plasma energy is 2.77 eV (2.0 across c and 3.9 along c). The plasmon is given for light polarised along c, where the crystal conducts best. With the transitions between bands, the lowest plasmon lies at 7.59 eV, where that polarisation's ε₁ rises through zero and ε₂, with the free electrons' part, is 0.95. By axis, the lowest plasmons are: none under 8 eV (a zero at 0.67 eV is too damped) across c and 7.59 eV along c.", "Up to 8 eV, the mean ε₂ of the transitions between bands has a local peak of 4.1 at 6.2 eV. For light polarised along c, the ε₂ of the transitions between bands is already over 1 at 0.3 eV, the lowest energy that is looked at, so no onset is given. A clear window, in which it stays under 1 just above the plasmon, is looked for only where the plasmon lies under 5 eV.", "At 633 nm, by axis, ε is 3.9 + 11i across c and −9.4 + 11i along c. Depending on the polarisation, it reflects 38% across c and 66% along c, a contrast of 28 points.", "The absorption of a small sphere of it in water has no strong, clear peak between 0.5 and 5 eV, but rises to 106 μm² per μm³ by 5 eV. The sphere's plasmon needs ε₁ near −3.5 and a small ε₂.", "From 0.67 eV to 3.69 eV, ε₁ is negative for one polarisation and positive for another, and that is the widest of several such stretches. But to count as hyperbolic it has to be larger in size than ε₂ in both, and no such range is 0.05 eV wide. Within that stretch it comes nearest at 1.44 eV, where ε is 6.5 + 11i across c and −13 + 17i along c."]}, "run_times": {"this_property": ["r²SCAN single point with independent-particle optics (12 atoms, 175 k-points, 218 bands, k·p interpolation between the k-points): 3.1 min on 4 vCPUs (AMD EPYC)."]}}